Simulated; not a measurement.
{"formula": "Co3Zn5", "space_group": "Fmmm", "property": "altermagnetism and spin splitting", "method": {"name": "r²SCAN", "program": "dft", "known_error": "Its classing of a given order agreed with a second analysis for all 137 antiferromagnets in our tests, so it is as sure as the calculated order and structure."}, "notes": ["The remaining notes are on the crystal's structure and ground state.", "r²SCAN puts the magnetic metals Cr, Fe and Co too low in energy beside many of their compounds, so one that has been made can seem unstable, most of all where that element is among its competing phases.", "r²SCAN can give a metal moments that are too large, or that the real one lacks, and can choose the wrong order."], "values": {"is_altermagnet": false, "largest_spin_moment_within_a_sphere_μB": 1.68}, "structure": {"cell": {"a": 5.069, "b": 7.599, "c": 10.241}, "sites": [["Co", "4a", 0, 0, 0], ["Co", "8i", 0, 0, 0.2497], ["Zn", "4b", 0, 0, 0.5], ["Zn", "16j", 0.25, 0.25, 0.127]], "relaxed_in": "r²SCAN", "starting_structure": "a calculated one from the Alexandria database"}, "ground_state": {"method": "r²SCAN", "program": "dft", "energy_above_hull_meV_per_atom": 69, "magnetic_order": "antiferromagnetic"}, "notes_on_the_results": {"notes": ["In the calculated order, spins are parallel out to 3.60 Å, and opposed in all of the Co2–Co2 pairs at 3.80 Å and in all of the Co1–Co1 pairs at 4.57 Å. An element's sites are numbered as they come in the structure. The real crystal's pattern can be another.", "It isn't an altermagnet, since a translation takes one spin's atoms to the other's, which makes the two spins' bands the same at every k-point. None of the orders that were searched is one."]}}